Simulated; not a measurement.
{"formula": "Cd2SeS", "space_group": "P-4m2", "property": "point defect", "of": {"defect": "Cd vacancy"}, "method": {"name": "HSE06 supercell at one k-point, with the atoms held where r²SCAN+rVV10 left them after a search in PBEsol, and corrected for its size", "program": "VASP 6.6.1, with our DFT code for the band gap and the permittivities, and pydefect 0.10.1 for the correction", "known_error": "This sort of defect wasn't checked systematically, but donors' levels deeper than 0.1 eV were 0.3 eV from measured ones on average, and anion vacancies' 0.5 eV; it binds localised holes less deeply than our study in r²SCAN, by up to 2 eV in the widest gaps."}, "notes": ["Charges from +4 to −2 were calculated, in a supercell of 48 atoms whose images lie 11.2 Å apart. There, at one mean-value k-point, away from Γ, VASP relaxed 31 defect structures with PBEsol, and then, with r²SCAN+rVV10, the best at each charge that the defect held. A relaxation stops, often at its first step in the second functional, once it is predicted to gain under 4 meV more in the first or 8 meV in the second, and that gain is counted. One that runs out of steps may have up to 50 meV left. The size correction (after Kumagai and Oba) uses a static permittivity of 9.4.", "VASP then ran HSE06 on six of the defect's structures and on the perfect cell, with the atoms held. Those are the states that were stable in r²SCAN or might become so, and the hybrid hasn't tested any other charge. The valence-band top is the perfect cell's highest level, moved by r²SCAN's step from its k-point to the true top, and the gap of 1.8 eV is HSE06's by our DFT code.", "At a charge of 0 or above, the vacancy's holes can bond the anions around it in many ways. So further starting structures brought those anions together, or moved one towards the empty site. The most promising new structures, if any, were also relaxed in r²SCAN+rVV10, and count where it finds them clearly lower. A still lower one isn't ruled out.", "The remaining notes are on the crystal's structure and ground state.", "The gap in r²SCAN+rVV10 is typically 20 to 30% too narrow, by our tests."], "caution": "Some of these results are doubtful; see the notes after them.", "structure": {"cell": {"a": 4.226, "c": 5.973}, "sites": [["Cd", "2g", 0, 0.5, 0.2621], ["Se", "1a", 0, 0, 0], ["S", "1c", 0.5, 0.5, 0.5]], "relaxed_in": "r²SCAN+rVV10", "starting_structure": "a calculated one from the Open Quantum Materials Database"}, "values": {"host_band_gap_eV": 1.76, "stable_charges": [2, 0, -2], "transition_levels": [{"charges": "+2/0", "above_valence_band_eV": 0.51, "below_conduction_band_eV": 1.25}, {"charges": "0/-2", "above_valence_band_eV": 0.96, "below_conduction_band_eV": 0.8}]}, "ground_state": {"method": "r²SCAN+rVV10", "program": "our DFT code", "energy_above_hull_meV_per_atom": 7, "magnetic_order": "none"}, "notes_on_the_results": {"notes": ["As the Fermi level rises through the gap, the defect's charge goes from +2 to 0, then −2. (+2/0) lies 0.51 eV above the valence-band top and 1.25 eV below the conduction-band bottom. It takes more than one electron at once (negative U), and there the charge +1 lies 0.57 eV higher. (0/−2) lies 0.96 eV above the valence-band top and 0.80 eV below the conduction-band bottom. It takes more than one electron at once (negative U), and there the charge −1 lies 0.11 eV higher.", "Counting from the valence-band top, the study from r²SCAN+rVV10's energies, in the same gap, has (+2/0) at 0.37 eV; (0/−1) unsettled at 0.47 eV; (−1/−2) at 1.13 eV. That study's energy at a charge of −1 isn't plain r²SCAN's, whose self-interaction tends to spread a carrier. The trapped hole's energy is taken from its orbital, as calculated in the same structure without that carrier.", "At a charge of −2, its 2 nearest S (at first 2.55 Å away) move about 0.1 Å inwards, and its 2 nearest Se (at first 2.63 Å away) move about 0.3 Å inwards. At a charge of 0, its 2 nearest S (at first 2.55 Å away) move about 0.15 Å inwards, and its 2 nearest Se (at first 2.63 Å away) move about 0.7 Å inwards, and two Se have formed a bond of 2.42 Å. At a charge of +2, one Se atom nearby moves 3.2 Å, into the empty site, and then has 2 S at 2.50 Å and 1 Se at 2.51 Å.", "With self-interaction taken out, the study in r²SCAN traps a hole 1.13 eV from the valence-band top, at a charge of −1. Methods can differ by half an eV or more on such a carrier, even on one structure.", "At a charge of +2 it has in effect become Se on Cd's site beside a vacancy of Se. No barrier to that change was calculated, so a plain vacancy may persist, with other levels. Only the nearest neighbours are listed, so longer bonds may be left out."]}, "run_times": {"this_property": ["Our DFT code, r²SCAN single point, 2 runs (4 atoms): 4 s (96 k-points) and 8 s (392 k-points) on 4 vCPUs (AMD EPYC).", "Our DFT code, r²SCAN single point with band energies, 2 runs (4 atoms, 96 k-points): 6 s (bands at 3 k-points) and 7 s (bands at 78 k-points) on 4 vCPUs (AMD EPYC).", "Our DFT code, HSE06 single point with band energies (4 atoms, 245 k-points, bands at 1 k-point): 75 s on 16 vCPUs (Intel Xeon).", "Our DFT code, r²SCAN single point with band energies (4 atoms, 245 k-points, bands at 4 k-points): 10 s on 4 vCPUs (Intel Xeon).", "Our DFT code, r²SCAN DFPT Γ-point phonons, permittivity and Born charges with their ground state (4 atoms, 216 k-points, 1,000-point k-mesh for the density and further k-points of its own for the field's response): 3.3 min on 4 vCPUs (Intel Xeon).", "pydefect, finite-size charge corrections, 40 runs: 2 to 4 s each on 4 vCPUs, summing to 94 s.", "Its runs, timed or not, include those on the perfect crystal, and the semilocal search for the defect's structures."]}}